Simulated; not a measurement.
{"formula": "Ta4FeNi", "space_group": "I422", "property": "orbital make-up of the electronic states", "method": {"name": "r²SCAN, with Löwdin's projections of the states", "program": "our DFT code", "known_error": "In our tests on 61 crystals, our DFT code and VASP agreed within 0.05 eV on a centre and 1 point on a share nine times in ten, but another choice of orbitals often changes a share by 10 to 60% of itself, and typically moves a centre by 0.1 eV, or by 0.3 for an early metal's d and 0.7 for a metal's p."}, "notes": ["Our DFT code projects the states on free atoms' orbitals, made orthogonal by Löwdin's method, and our own script averages over energy, so counts and shares are approximate.", "A shell's centre is the mean energy of the middle 80% of its filled states, over all its element's atoms, and its marks are the means around their 10% and 90% points. Its count includes its share of the bonds, so a formally empty shell has one too.", "Energies are from the Fermi level, and states are counted down to −12 eV, or −17 for Ta 5d. A shell may have gaps between its marks, so its centre is a mean and needn't be a level. Weight in a distant band can pull a mark far out, and the centre too.", "Densities of states are of both spins, and are converged to about 5%, except beside narrow peaks and in dips. Those at the Fermi level are averaged over about 0.1 eV, so beside a steep edge they take in its tail.", "The rest of the states lies in shells that aren't named, such as most elements' outer s, or in no orbital, as between the atoms. Most metals' empty p shells aren't projected on, so their neighbours' counts and shares take in part of that weight.", "These states are calculated without spin–orbit coupling, which would split Ta 5d.", "The remaining notes are on the crystal's structure and ground state.", "r²SCAN puts the magnetic metals Cr, Fe and Co too low in energy beside many of their compounds, so one that has been made can seem unstable, most of all where that element is among its competing phases."], "structure": {"cell": {"a": 6.101, "c": 4.968}, "sites": [["Ta", "8j", 0.1613, 0.6613, 0.25], ["Fe", "2a", 0, 0, 0], ["Ni", "2b", 0, 0, 0.5]], "relaxed_in": "r²SCAN", "starting_structure": "a guess, made by putting other elements into another crystal's structure, and relaxing or resizing it with learned potentials"}, "values": {"filled_shells": {"Ta 5d": {"electrons_per_atom": 4.0, "centre_eV": -2.22, "lower_mark_eV": -4.5, "upper_mark_eV": -0.5}, "Fe 3d": {"electrons_per_atom": 6.9, "centre_eV": -1.84, "lower_mark_eV": -3.7, "upper_mark_eV": -0.5}, "Ni 3d": {"electrons_per_atom": 8.7, "centre_eV": -2.83, "lower_mark_eV": -4.1, "upper_mark_eV": -1.2}}, "states_at_the_fermi_level_per_eV_per_atom": 0.83, "mean_states_per_eV_per_atom_in_ranges_from_the_fermi_level": {"−1.5 to 0 eV": 1.22, "−0.3 to 0 eV": 0.89, "0 to 0.3 eV": 0.89, "0 to 1.5 eV": 0.78}, "shares_at_the_fermi_level_percent": {"Ta 5d": 64, "Fe 3d": 16, "Ni 3d": 6, "the rest": 14}, "states_at_the_fermi_level_per_eV_per_atom_of_its_element": {"Ta 5d": 0.8, "Fe 3d": 0.78, "Ni 3d": 0.32}}, "ground_state": {"method": "r²SCAN", "program": "our DFT code", "energy_above_hull_meV_per_atom": 39, "magnetic_order": "none"}, "notes_on_the_results": {"notes": ["Within 1.5 eV of the Fermi level the density of states, per eV and atom and averaged over about 0.1 eV, is highest (1.67) at −0.70 eV. It stays above half of that from −2.68 to −0.12 eV, which reaches beyond those 1.5 eV. Within 1.5 eV of the Fermi level it is lowest (0.61) at +0.95 eV."]}, "run_times": {"this_property": ["Our DFT code, r²SCAN single point with density of states (6 atoms, 9×9×9 k-mesh, 17×17×17 k-mesh for the density of states): 26 s on 16 vCPUs (AMD EPYC)."]}}